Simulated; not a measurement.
{"formula": "LaCu2Al5", "space_group": "Immm", "property": "plasma frequency and Fermi velocity", "method": {"name": "r²SCAN", "program": "The DFT code and BoltzTraP2 26.3.1", "known_error": "In our tests on 28 metals, its plasma frequencies missed the measured ones by 13% in the median and were mostly too high, most of all in the magnets Fe and FeSn, at 1.7 and 2.6 times the measured."}, "notes": ["BoltzTraP2 interpolated the bands from 645 irreducible k-points. The sums over the Fermi surface are at 300 K, without spin–orbit coupling. The plasma frequency is Drude's, unscreened. All electrons are taken to have one mean free path λ, which isn't calculated. Correlations that make electrons heavier are left out."], "values": {"plasma_frequency_eV": 4.18, "rms_fermi_velocity_1e5_m_per_s": 6.43, "resistivity_times_mean_free_path_1e-16_ohm_m2": 19.2, "lowest_plasma_frequency_eV": 3.8, "highest_plasma_frequency_eV": 4.6, "resistivity_times_mean_free_path_along_best_axis_1e-16_ohm_m2": 16.5, "resistivity_times_mean_free_path_along_worst_axis_1e-16_ohm_m2": 22.3}, "structure": {"cell": {"a": 4.039, "b": 7.147, "c": 9.715}, "sites": [["La", "2a", 0, 0, 0], ["Cu", "4j", 0.5, 0, 0.2558], ["Al", "2d", 0.5, 0, 0.5], ["Al", "8l", 0, 0.1871, 0.3469]], "relaxed_in": "r²SCAN", "starting_structure": "a calculated one, made by putting other elements into a structure from the Materials Project or the Crystallography Open Database and relaxing it with the learned potential PET-OMat"}, "ground_state": {"method": "r²SCAN", "program": "dft", "energy_above_hull_meV_per_atom": 0, "magnetic_order": "none"}, "notes_on_the_results": {"notes": ["The plasma frequency is 4.60 eV along a, 4.11 along c and 3.80 along b, with a root mean square of 4.18. On their own k-mesh, these sums have 0.28 states per eV and atom at the Fermi level.", "The resistivity times λ is 16.5 × 10⁻¹⁶ Ω m² along a, 19.9 along c and 22.3 along b, with a harmonic mean of 19.2."]}, "run_times": {"this_property": ["r²SCAN single point with band energies (8 atoms, 320 k-points, bands at 98 k-points): 18 s on 4 vCPUs (AMD EPYC).", "r²SCAN single point with band energies, 4 runs (8 atoms, 320 k-points): from 9 s (bands at 320 k-points) to 12 s (bands at 645 k-points) on 16 vCPUs (AMD EPYC), summing to 41 s.", "BoltzTraP2, band interpolation and Boltzmann transport, 3 runs (8 atoms, 5 bands): from 10 s (98 irreducible k-points) to 11 s (645 irreducible k-points) on 4 vCPUs (AMD EPYC), summing to 31 s.", "Together these used 14 vCPU-minutes."]}}